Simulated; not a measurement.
{"material": "I4/mmm TiAl₃(001) on Fd-3m PrPt₂(100)", "family": "joints between two conductors", "design": {"substrate": "PrPt2", "film": "TiAl3", "fit": 1}, "method": "One abrupt interface between two stoichiometric slabs in vacuum, at 0 K, with the film strained to the substrate. Indices are on the axes of each space group's standard setting. Each crystal was relaxed beforehand in r²SCAN+rVV10 in VASP. The learned potential PET-MAD ranked its faces and endings, and with D3 chose the arrangement, and but for magnetic metals and some other magnets set the film's thinning and inner displacements and each slab's far face, which DFT holds as they are. r²SCAN+rVV10 in our DFT code (PAW, 480 eV, dipole correction) relaxed up to 6 Å on each side of the interface, and the same atoms of each slab alone, for up to three pairs of endings. The values are those of the pair with the highest work of separation less the cost of its two cuts, which is the potential's less what the bare slabs gain in DFT.", "check_against_measurements": {"summary": "The works were compared with published values for 30 pairs. The 6 pairs of solid elements, whose values rest on estimated surface energies, were 0.27 J/m² off (root mean square), but the 24 of a metal on a carbide, nitride or boride, mostly measured as liquid drops and then raised by 28% (the median by which the solid metals' calculated surface energies exceed their liquids' measured surface tensions), were 1.3 J/m² too high on average, and their differences hardly beat predicting none (1.15 against 1.26 J/m²). The work functions of 41 faces, nearly all of elements, were 0.31 eV off, and 0.11 eV too low on average. Works between other compounds, and the distance, are unchecked. About a fifth of the library was added after this comparison: most of its magnets, ordered alloys and semimetals, every crystal of over 24 atoms, and those with Pr, Nd or a noble gas.", "properties": {"work of separation": {"bar": "missed, with an error in a change of 1.18 J/m², against a bar of 0.45 and 1.44 for predicting no change", "least_change_taken_as_resolved": "1.45 J/m²"}, "contact potential": {"bar": "missed, with an error in a change of 0.41 eV, against a bar of 0.30 and 0.82 for predicting no change", "least_change_taken_as_resolved": "0.45 eV"}}}, "warnings": ["The 4f electrons of Pr are held in the core, as for a trivalent atom, by pslibrary's PAW files with an added f projector that was set by agreement with VASP.", "Nothing tests how far the two crystals would react in time, or whether this interface could be grown. Other faces, endings or oxygen contents can give very different values."], "substrate": {"formula": "PrPt2", "space_group": "Fd-3m", "lattice_lengths_A": [7.769, 7.769, 7.769], "face": "(100)", "cells_in_the_ending": 1, "outer_planes_before_relaxing": "Pt₂, Pr at 1.0 Å, Pt₂ at 1.9 Å, Pr at 2.9 Å", "on_the_relaxed_bare_face": "each element's outermost atom lies at a depth of 0.0 Å for Pt and 0.5 Å for Pr", "bare_work_function_eV": 4.23}, "film": {"formula": "TiAl3", "space_group": "I4/mmm", "lattice_lengths_A": [3.816, 3.816, 8.548], "face": "(001)", "cells_in_the_ending": 1, "outer_planes_before_relaxing": "TiAl, Al₂ at 2.1 Å", "on_the_relaxed_bare_face": "each element's outermost atom lies at a depth of 0.0 Å for Al and 0.1 Å for Ti", "note": "The lattice lengths are the unstrained crystal's, and the bare levels the strained film's.", "bare_work_function_eV": 4.3}, "fit": "2 cells of TiAl₃(001) on 1 of PrPt₂(100), with [1-10] along [011], in 30.2 Å² and 42 atoms; the film is strained by +1.8% and +1.8% in the plane and −0.7% along its normal", "values": {"work_of_separation_J_per_m2": 3.76, "shortest_distance_across_A": 2.59, "contact_potential_eV": 0.08}, "standard_errors": {"contact_potential_eV": 0.01, "shortest_distance_across_A": 0.03}, "definitions": {"work_of_separation_J_per_m2": "The energy to part the interface into two relaxed slabs, with the film still strained.", "shortest_distance_across_A": "The shortest distance between an atom of the substrate and one of the film.", "contact_potential_eV": "The film's work function less the substrate's, on the bare faces that join.", "standard_errors": "Rough allowances for tied endings, a field in a slab, charge in r²SCAN's bands or a semimetal's gap on the k-mesh. They aren't statistical, and leave out the method's own error."}, "search": ["the learned potential PET-MAD, with D3's dispersion, relaxed 48 placings of 6 pairs of endings, and has a work of separation of 3.62 J/m² for this one", "PrPt₂ ends, before relaxing and in one cell of its face, in Pt₂, Pr at 1.0 Å, Pt₂ at 1.9 Å, Pr at 2.9 Å", "TiAl₃ ends, before relaxing and in one cell of its face, in TiAl, Al₂ at 2.1 Å", "the potential has no spin, and was given La in place of Pr"], "other_endings": ["in the same DFT with TiAl₃ ending in Al₂, TiAl at 2.1 Å, which ranks 0.02 J/m² behind: contact potential +0.05 eV and work of separation 3.77 J/m², with a bare work function of 4.27 eV for TiAl₃ and Al–Pt nearest across (its joined cell's furthest atom, of Al, moved 0.13 Å)", "in the same DFT with PrPt₂ ending in Pt, Pr at 1.0 Å, Pt₂ at 1.9 Å, Pr at 2.9 Å (the cut goes through a plane of Pt₂, and leaves it partly filled, with Pt) and TiAl₃ ending in Al₂, TiAl at 2.1 Å, which ranks 0.90 J/m² behind: contact potential +0.58 eV and work of separation 2.94 J/m², with a bare work function of 3.69 eV for PrPt₂, a bare work function of 4.27 eV for TiAl₃ and Al–Pt nearest across (its joined cell's furthest atom, of Al, moved 0.18 Å)", "another pair of endings ties with the first, in this ranking or in the potential's alone, so its values could have come first"], "bonding": "shortest distance across 2.59 Å (Al–Pt, the film's atom first); contacts within 1.17 times their covalent radii and 0.7 Å of both atoms' shortest: Al–Pt 13.3 per nm² at 2.59–2.73 Å, Ti–Pt 13.3 per nm² at 2.70–2.71 Å, Al–Pr 3.3 per nm² at 3.10 Å, Ti–Pr 3.3 per nm² at 3.16 Å", "structure": {"cell_A": [[5.493, 0.0, 0.0], [0.0, 5.493, 0.0], [0.0, 0.0, 38.4]], "symbols": "Pr Pt Pt Pr Pt Pt Pr Pt Pt Pr Pt Pt Pr Pt Pt Pr Pt Pt Al Al Ti Al Al Al Ti Al Al Al Ti Al Al Al Ti Al Al Al Ti Al Al Al Ti Al", "substrate_atoms": 18, "positions_from_the_learned_potential_A": [[2.74, 2.76, 7.69], [4.17, 5.49, 8.65], [1.32, 0.0, 8.64], [5.49, 2.75, 9.6], [2.75, 1.39, 10.53], [2.74, 4.11, 10.53], [0.0, 0.0, 11.55], [1.38, 2.75, 12.52], [4.13, 2.75, 12.51], [2.75, 0.01, 13.54], [5.49, 4.12, 14.47], [5.49, 1.38, 14.47], [2.72, 2.76, 15.49], [4.12, 5.49, 16.4], [1.37, 5.49, 16.39], [5.42, 2.73, 17.49], [2.68, 1.37, 18.42], [2.68, 4.12, 18.42], [5.49, 1.37, 30.71], [2.75, 1.37, 30.71], [4.12, 5.49, 28.7], [4.12, 2.74, 28.63], [2.75, 1.37, 26.56], [5.49, 1.37, 26.57], [4.12, 2.74, 24.47], [4.12, 5.49, 24.45], [5.49, 1.36, 22.36], [2.75, 1.36, 22.36], [4.19, 5.49, 20.19], [4.03, 2.74, 20.29], [2.75, 4.12, 30.71], [5.49, 4.12, 30.71], [1.37, 2.74, 28.7], [1.37, 5.49, 28.63], [0.0, 4.12, 26.56], [2.75, 4.12, 26.57], [1.37, 5.49, 24.47], [1.37, 2.75, 24.45], [2.75, 4.13, 22.36], [5.49, 4.13, 22.36], [1.31, 2.75, 20.31], [1.39, 5.49, 20.18]], "relaxed_positions_A": [[2.74, 2.76, 7.69], [4.17, 5.49, 8.65], [1.32, 0.0, 8.64], [5.49, 2.75, 9.6], [2.75, 1.39, 10.53], [2.74, 4.11, 10.53], [0.0, 0.0, 11.55], [1.38, 2.75, 12.52], [4.13, 2.75, 12.51], [2.75, 0.0, 13.52], [5.5, 4.12, 14.44], [5.49, 1.38, 14.44], [2.74, 2.75, 15.44], [4.15, 5.49, 16.36], [1.4, 5.49, 16.32], [5.41, 2.74, 17.44], [2.68, 1.36, 18.33], [2.68, 4.13, 18.33], [5.49, 1.37, 30.7], [2.75, 1.38, 30.7], [4.12, 5.49, 28.69], [4.12, 2.75, 28.62], [2.75, 1.37, 26.56], [5.49, 1.37, 26.56], [4.13, 2.75, 24.47], [4.12, 5.49, 24.41], [5.49, 1.37, 22.32], [2.75, 1.36, 22.33], [4.14, 5.49, 20.15], [4.07, 2.75, 20.23], [2.75, 4.12, 30.7], [5.49, 4.12, 30.7], [1.37, 2.74, 28.69], [1.37, 5.49, 28.62], [0.0, 4.12, 26.56], [2.75, 4.12, 26.56], [1.36, 5.49, 24.46], [1.38, 2.75, 24.42], [2.75, 4.13, 22.33], [5.49, 4.12, 22.32], [1.36, 2.75, 20.25], [1.36, 5.49, 20.1]], "largest_force_eV_per_A": 0.017}, "run_times": ["structure search with the learned potential PET-MAD and D3 (42 atoms): 98 s on 16 vCPUs (AMD EPYC).", "r²SCAN+rVV10 relaxation of a slab in our DFT code, 7 runs (18 to 42 atoms): 38 to 115 s each on 16 vCPUs (Intel Xeon).", "r²SCAN+rVV10 single point of a slab in our DFT code, 7 runs (18 to 42 atoms): 12 to 90 s each on 16 vCPUs (AMD EPYC, Intel Xeon)."]}